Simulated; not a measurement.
{"step": "Ti(C6H6)2* → Ti(C6H6)* + C6H6*", "abbreviations": {"C6H6": "benzene, C6H6"}, "face": "C49-TiSi₂(021)", "about": "Part of a network of reactions for the thermal atomic layer deposition of TiSi2 on itself. The slab was cut from the crystal at rev-vdW-DF2's lattice (a = 3.537, b = 13.585, c = 3.572 Å), and is 8.6 Å thick, with its lowest 56% of atoms held and Si outermost. In rev-vdW-DF2 it had the lowest surface energy, by only 0.1%, of 34 endings of 9 low-index faces that aren't polar, each in its smallest cell, at chemical potentials midway between those of the film's equilibria with its two neighbouring solids. In rev-vdW-DF2's tests of this slab with Cl, CO and an adatom, a finer k-mesh than the energies' moved an energy of adsorption by up to 0.010 eV (0.7%), a wider cell (where the site was the same) by 0.01 eV (0.8%), and more held layers by 0.04 eV (3.3%), where the percentages are of those energies' mean size. By rev-vdW-DF2's static energies this ending would take up more Si even at the film's Si-poor limit, so a lone fragment here binds to a face that would probably be partly covered. The solid TiSi2 of a cycle's reactions is the usual form, against which this one's static energy is -0.015 eV an atom in rev-vdW-DF2. The film is taken to be this form of the crystal, though it may grow in another, or be amorphous.", "method": "Plane-wave PAW DFT in our DFT code. rev-vdW-DF2 made the structures and vibrations, from starts that learned potentials proposed, and r²SCAN+rVV10, optB88-vdW and RPBE are single points on those structures. optB88-vdW is close kin to rev-vdW-DF2, so their agreement shows little, and RPBE has no dispersion, so it binds large fragments too weakly. A star marks what is adsorbed. Each fragment is alone in its cell on a clean face, where a film that grows is crowded and rough. Energies are electronic, with no zero-point energy unless they say so. The slab is Ti42Si84, with its lowest 70 atoms held, in a cell of 1.90 nm² by 27.5 Å, with a dipole correction. Its k-mesh is 2×2 shifted for structures and 2×2 shifted for energies, which are extrapolated from a Gaussian smearing of 0.2 eV. Each energy had a search for lower electronic states. rev-vdW-DF2's also tested for a magnet, and the other methods have spin only where it found one. Wavenumbers are with the slab held still, so by the reduced mass the stretch of a bond to one of its atoms is too low, by up to about half where that atom is much the lighter. Reactants and products are each at their lowest found, and apart, from runs that aren't among those timed here. For a metal complex that any cycle doses, a whole silane, H2, O2, O3 and N2O, that is only among the forms in which it lands from the gas. Free molecules and solids were relaxed in rev-vdW-DF2 too, in cells and meshes of their own, and each method has one cutoff for them and the slab. Atoms count as bonded within 1.22 times the sum of their covalent radii plus 0.1 Å, and hollows of different stacking aren't told apart.", "search": "The learned potential PET-MAD began 64 scans, and refined the lowest, which it also tried at 24 other places. Another learned potential climbed from 32 copies of the lowest tops. DFT tried 4 of the lowest paths, and a lower one may exist. Moves between sites and conformers are taken to be faster than the step. One calculator jumped between all these structures, which is the likely cause of any warning on its trajectory's energy.", "known_errors": ["Against 15 barriers of small molecules on Ru, Rh, Ir and NiAl, derived from measurements (three are those of functionals that match molecular beams, one of them RPBE), the mean absolute error was 0.41 eV (46% of the mean size) in rev-vdW-DF2, 0.50 (55%) in r²SCAN+rVV10, 0.35 (39%) in optB88-vdW and 0.16 (18%) in RPBE. On average rev-vdW-DF2 put the 7 from the gas 0.56 eV (77%) too low, the 5 splittings on the surface 0.29 eV (31%) too low and the 3 recombinations 0.28 eV (22%) too high. In rev-vdW-DF2, 29 differences between them of over 0.2 eV (0.87 on average) were 58% off, and 86% had the right sign. So rev-vdW-DF2 missed our pass mark (0.2 eV and 25%, with differences under 50% off and 85% right in sign). RPBE met it. Trends between faces are barely tested. No measured case had a halogen, a precursor or a large ligand, or was on Mo or a silicide.", "In all 26 whole reactions that were checked against tabulated enthalpies (of metal halides, carbonyls and RuO₄), all four methods put the way from the gaseous precursor to the film too far uphill, by a mean 1.6 to 1.9 eV a molecule (47% to 57% of the mean size). Their spread doesn't show this error, and how it's shared among the steps is unknown.", "A random 162 steps were searched again on PET-MAD alone, about three times as hard and from another seed. In rev-vdW-DF2 its top was over 0.1 eV lower (about 14% of a typical barrier) in 24, and that much higher in 11. Only 10 of the lower ones were converged saddles that lead to the products, and those were at most 0.5 eV lower.", "As a test of the program alone, VASP made r²SCAN+rVV10 single points on the same structures for 1099 steps of smaller fragments without spin. Its barriers differed from our DFT code's by a mean 0.004 eV (0.6% of their mean size), and by at most 0.03."], "outcome": "On the lowest proposed path DFT couldn't converge this step's saddle, so the barrier is only an estimate, which may be too high or too low. The top is no stationary point: DFT relaxed it with its reacting coordinates held where PET-MAD's path was highest, and with springs on any other bond within the adsorbate that was about to part. Its distances from the slab were held too, as a first relaxation slid away from that point or was otherwise unsound. ", "reaction_energy_eV": {"rev-vdW-DF2": -2.13, "r²SCAN+rVV10": -2.24, "optB88-vdW": -2.12, "RPBE": -1.99, "range": "0.25 eV, 12% of their mean size (0.12 eV without RPBE)", "signs": "agree"}, "in_rev-vdW-DF2": {"apart": {"Ti(C6H6)2*": "no bond to the slab", "Ti(C6H6)*": "Ti to 4 Si and 2 Ti", "C6H6*": "no bond to the slab"}, "at_the_top": {"bonds_to_the_slab_Å": {"Ti1–Si(s)": [3.16]}, "own_bonds_Å": {"Ti1–C2": 2.35, "Ti1–C4": 2.35, "C2–C4": 1.42, "Ti1–C6": 2.32, "C4–C6": 1.42, "Ti1–C8": 2.33, "C6–C8": 1.42, "Ti1–C10": 2.35, "C8–C10": 1.41, "Ti1–C12": 2.36, "C2–C12": 1.41, "C10–C12": 1.42, "Ti1–C14": 2.34, "Ti1–C16": 2.35, "C14–C16": 1.41, "Ti1–C18": 2.33, "C16–C18": 1.41, "Ti1–C20": 2.34, "C18–C20": 1.42, "Ti1–C22": 2.33, "C20–C22": 1.4, "Ti1–C24": 2.32, "C14–C24": 1.42, "C22–C24": 1.42}, "bader_charge_e": 0.47, "bader_charges_e": {"Ti1": 1.4, "C2": -0.12, "C4": -0.1, "C6": -0.12, "C8": -0.13, "C10": -0.15, "C12": -0.14, "C14": -0.11, "C16": -0.11, "C18": -0.15, "C20": -0.14, "C22": -0.13, "C24": -0.12}, "work_function_eV": {"clean": 4.95, "with_it": 3.71}, "moment_of_the_cell_μB": 0.66, "largest_move_of_a_slab_atom_Å": 0.13, "wavenumbers_cm-1": "30i 28 36 46 57 63 85 96 166 208 229 255 278 291 354 362 370 390 401 584 590 593 596 611 614 717 729 787 799 815 826 842 858 871 885 917 920 964 966 982 989 1000 1003 1008 1019 1106 1109 1118 1120 1131 1132 1311 1312 1362 1366 1417 1420 1426 1430 1438 1442 1460 1471 3020 3062 3076 3076 3096 3099 3102 3103 3111 3112 3117 3120", "structure_Å": "Ti1 0.00 0.00 3.27; C2 0.97 -1.86 4.32; H3 2.01 -1.96 4.65; C4 -0.01 -1.34 5.20; H5 0.29 -1.03 6.20; C6 -1.35 -1.14 4.78; H7 -2.07 -0.69 5.46; C8 -1.74 -1.54 3.48; H9 -2.77 -1.43 3.13; C10 -0.77 -2.13 2.63; H11 -1.08 -2.50 1.65; C12 0.58 -2.28 3.03; H13 1.30 -2.71 2.34; C14 -0.13 1.55 5.02; H15 -0.55 1.38 6.01; C16 -0.96 2.02 3.97; H17 -2.02 2.22 4.15; C18 -0.39 2.23 2.70; H19 -1.01 2.62 1.89; C20 0.99 1.97 2.48; H21 1.40 2.13 1.48; C22 1.80 1.46 3.50; H23 2.85 1.23 3.30; C24 1.24 1.25 4.78; H25 1.85 0.86 5.59; Si(s) -0.21 -0.31 0.13"}}, "notes": ["Ti(C6H6)2* is taken as it lands from the gas, with no full bond from its Ti to the slab. A form with one may be much lower, and may be the one in which it lands on another face.", "Whatever has over nine atoms other than H is in a wider cell than the rest. Each energy is taken against its own cell's clean slab.", "In RPBE the reactant lies above the free molecule at this structure, so that method's rates here mean little."], "run_times": ["a search for a fragment's poses with the learned potential PET-MAD (151 atoms): 1,748 s on 16 vCPUs (Intel Xeon).", "a search for a step's saddles with the learned potential PET-MAD (151 atoms): 10,583 s on 16 vCPUs (Intel Xeon).", "rev-vdW-DF2 search for a saddle and its ends in our DFT code, with the learned potential PET-MAD choosing the steps, 2 runs (151 atoms): 954 to 19,407 s each on 16 vCPUs (AMD EPYC, Intel Xeon).", "rev-vdW-DF2 relaxation of a slab in our DFT code (126 atoms): 64 s on 16 vCPUs (AMD EPYC).", "rev-vdW-DF2 single point on a slab in our DFT code, with a search for lower electronic states, 3 runs (126 to 151 atoms): 142 to 394 s each on 16 vCPUs (AMD EPYC, Intel Xeon).", "r²SCAN+rVV10 single point on a slab in our DFT code, with a search for lower electronic states, 2 runs (126 to 151 atoms): 318 to 625 s each on 16 vCPUs (Intel Xeon).", "optB88-vdW single point on a slab in our DFT code, with a search for lower electronic states, 2 runs (126 to 151 atoms): 140 to 243 s each on 16 vCPUs (AMD EPYC, Intel Xeon).", "RPBE single point on a slab in our DFT code, with a search for lower electronic states, 2 runs (126 to 151 atoms): 38 to 141 s each on 16 vCPUs (AMD EPYC).", "searches for saddles and their ends with a learned potential, and not DFT (151 atoms): 20 s on one shared H100.", "rev-vdW-DF2 relaxation of a held top in our DFT code, with the learned potential PET-MAD choosing the steps (151 atoms): 175 s on 16 vCPUs (AMD EPYC).", "rev-vdW-DF2 force constants of an adsorbate by finite differences in our DFT code, 5 runs (151 atoms): 1,325 to 3,248 s each on 16 vCPUs (AMD EPYC, Intel Xeon)."]}